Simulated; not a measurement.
{"conductor": "CoSi2 (fluorite)", "boundary": "Σ5 (001) twist boundary", "disorientation_deg": 36.9, "series": ["The resistance of grain boundaries in CoSi2 (fluorite): twist on (001)", "The resistance of the Σ5 (001) twist boundary in cubic conductors"], "method": "Landauer transmission at zero bias between two semi-infinite perfect crystals, from plane-wave PAW DFT in our DFT code, in r²SCAN, PBEsol and LAK (the meta-GGA of Lebeda, Aschebrock and Kümmel), all on one structure. The junction's potential comes from a slab of 285 atoms, with about 15 Å or more of each crystal, k-points that span 57 Å or more, Fermi–Dirac occupations at 300 K and no search for lower electronic states. Each crystal's potential comes from a bulk run of its own. The plane waves fade out smoothly around 510 eV in r²SCAN, 390 eV in PBEsol and 570 eV in LAK. The conductance per area, G, is averaged over the electrons' energies at 300 K, with the atoms at rest, and is summed over 581 inequivalent k-points in r²SCAN, which the program refined. With G₁ and G₂ the perfect crystals' ballistic conductances, the specific resistance is 1/G − (1/G₁ + 1/G₂)/2, a formula that takes the arriving electrons' directions to be randomised. 1 fΩ m² is 10⁻¹⁵ Ω m². In r²SCAN, PBEsol and LAK we left out the program's second self-consistent run, at 300 K and on refined k-points.", "structure_found_by": "The clean boundary is flat, ordered and at 0 K. 632 trials on interatomic potentials, ranked by the learned potential PET-MAD, proposed its forms, at the crystal's own composition. r²SCAN relaxed the best in a periodic bicrystal, whose boundaries are about 15 Å apart, and this is the lowest that ended soundly, or the simplest that ties with it. It was then set between two perfect crystals at r²SCAN's lattice, which were held at the offset of that bicrystal's grains, and r²SCAN relaxed the 21 Å between them again, in a slab with about 7 Å or more of each.", "tests": "On 15 ordered grain boundaries in 11 conductors, 25 Å of each crystal in the slab changed the resistance by at most 0.5%. Relaxing a region about 10 Å thicker around each of those boundaries changed its resistance by at most 2%. As a second code, SIESTA with TBtrans repeated 200 of our smaller ordered boundaries in PBEsol, on the same structures and by the same formula. Of those, 95 had a guest, and 183 were drawn at random. It gave no result on 2 more. Our DFT code's whole resistance differed from SIESTA's by a median 1.3%, and by at most 20%.", "lab_check": "We found no usable measurement of the resistance of a boundary or fault in such a compound. On elemental metals' clean boundaries this method missed its lab check, as in earlier studies, since real polycrystals resisted up to several times as much.", "doubts": ["Some of these results are doubtful; see the notes after them."], "results": {"r²SCAN": {"specific_resistance_fOhm_m2": 1.97, "conductance_per_fOhm_m2": 0.3095, "perfect_crystal's_ballistic_conductance_per_fOhm_m2": 0.79, "percent_of_channels_reflected": 60.9, "percent_that_must_reflect_for_want_of_a_channel_at_the_same_wavevector_of_this_cell": 7.0, "program's_estimate_of_the_k_sum's_error_in_the_conductance_percent": 0.4}, "PBEsol": {"specific_resistance_fOhm_m2": 1.89, "conductance_per_fOhm_m2": 0.3193, "perfect_crystal's_ballistic_conductance_per_fOhm_m2": 0.804, "percent_of_channels_reflected": 60.3, "percent_that_must_reflect_for_want_of_a_channel_at_the_same_wavevector_of_this_cell": 7.0, "program's_estimate_of_the_k_sum's_error_in_the_conductance_percent": 0.4}, "LAK": {"specific_resistance_fOhm_m2": 2.04, "conductance_per_fOhm_m2": 0.3016, "perfect_crystal's_ballistic_conductance_per_fOhm_m2": 0.781, "percent_of_channels_reflected": 61.4, "percent_that_must_reflect_for_want_of_a_channel_at_the_same_wavevector_of_this_cell": 7.0, "program's_estimate_of_the_k_sum's_error_in_the_conductance_percent": 0.4}}, "range_across_methods_as_percent_of_their_mean": 7.5, "resistivity_that_one_such_boundary_across_a_line_every_10_nm_would_add_uOhm_cm": {"r²SCAN": 19.7, "PBEsol": 18.9, "LAK": 20.4}, "copper_calculated_likewise": {"boundary": "Σ5 (210)[001] symmetric tilt boundary", "specific_resistance_fOhm_m2": {"r²SCAN": 0.142, "PBEsol": 0.14, "LAK": 0.146}, "this_boundary's_over_that": {"r²SCAN": 14, "PBEsol": 13, "LAK": 14}}, "the_boundary": {"about": "In r²SCAN, for the clean boundary in the periodic bicrystal. A bond joins unlike atoms within 2.88 Å. An atom is disturbed if its neighbours lie, as a root mean square, over a tenth of the shortest bond from their places in either grain.", "lattice_constants_A": [5.316, 5.316, 5.316], "energy_J_m2": 1.319, "excess_volume_A3_per_A2": 0.15, "repeat's_area_A2": 70.6, "the_boundary's_plane_is": "no mirror or glide plane", "disturbed_atoms_per_nm2": 49.5, "net_bonds_missing_per_nm2": 2.8, "shortest_distances_A": {"bicrystal": {"Co–Co": 2.57, "Co–Si": 2.16, "Si–Si": 2.45}, "bulk": {"Co–Co": 3.76, "Co–Si": 2.3, "Si–Si": 2.66}}}, "its_electrons": {"method": "r²SCAN", "percent_reflected_at_0.15_eV_below_the_Fermi_level_at_it_and_0.15_eV_above": [61, 61, 61], "least_and_most_Bader_charge_e": {"between_the_crystals": {"Co": [-1.28, -0.62], "Si": [0.33, 0.67]}, "in_the_lower_crystal": {"Si": 0.58, "Co": -1.16}}}, "structure": {"repeat_in_the_plane_A": [[8.4046, 0.0, 0.0], [0.0, 8.4046, 0.0]], "lower_crystal": {"fills_the_heights_below_A": 3.554, "vectors_A": [[-1.6809, 3.3618, 0.0], [-3.3618, -1.6809, 0.0], [2.5214, -0.8405, 2.6578]], "atoms_A": [["Co", 3.362, 5.883, 6.876], ["Si", 5.043, 6.724, 8.205], ["Si", 8.405, 8.405, 10.863]]}, "atoms_between_A": [["Co", 0.84, 6.723, 4.218], ["Co", 5.882, 5.043, 4.218], ["Co", 2.521, 3.363, 4.219], ["Co", 7.565, 1.68, 4.221], ["Co", 4.204, -0.001, 4.221], ["Si", 3.362, 1.682, 5.541], ["Si", 0.001, -0.001, 5.545], ["Si", 5.042, 6.722, 5.546], ["Si", 1.682, 5.043, 5.545], ["Si", 6.721, 3.361, 5.543], ["Si", 2.521, 7.562, 5.542], ["Si", 7.564, 5.881, 5.541], ["Si", 4.202, 4.203, 5.544], ["Si", 0.844, 2.516, 5.544], ["Si", 5.883, 0.843, 5.546], ["Co", 3.361, 5.882, 6.879], ["Co", 6.726, 7.562, 6.878], ["Co", -0.001, 4.197, 6.872], ["Co", 5.038, 2.526, 6.88], ["Co", 1.687, 0.837, 6.88], ["Si", 7.557, 5.872, 8.193], ["Si", 5.899, 0.849, 8.196], ["Si", 0.001, 0.004, 8.201], ["Si", 0.841, 2.522, 8.197], ["Si", 3.359, 1.687, 8.205], ["Si", 1.674, 5.045, 8.203], ["Si", 5.052, 6.707, 8.205], ["Si", 6.728, 3.352, 8.206], ["Si", 2.51, 7.554, 8.211], ["Si", 4.206, 4.209, 8.21], ["Co", 4.223, 0.004, 9.52], ["Co", 0.794, 6.715, 9.549], ["Co", 2.51, 3.369, 9.551], ["Co", 7.575, 1.682, 9.548], ["Co", 5.914, 5.024, 9.559], ["Si", 2.503, 7.591, 10.795], ["Si", 5.105, 6.742, 10.828], ["Si", 4.235, 4.142, 10.837], ["Si", 3.389, 1.685, 10.838], ["Si", 1.593, 5.019, 10.855], ["Si", 5.898, 0.843, 10.853], ["Si", 0.823, 2.54, 10.862], ["Si", -0.009, -0.005, 10.875], ["Si", 6.726, 3.343, 10.911], ["Si", 7.545, 5.897, 10.931], ["Co", 3.352, 5.867, 12.017], ["Co", 1.722, 0.845, 12.197], ["Co", 5.056, 2.46, 12.277], ["Co", 6.719, 7.62, 12.318], ["Co", 8.341, 4.216, 12.345], ["Si", 1.004, 2.506, 13.377], ["Si", 4.947, 6.711, 13.382], ["Si", 4.101, 4.206, 13.407], ["Si", 2.665, 7.591, 13.42], ["Si", 1.726, 5.095, 13.441], ["Si", 0.173, 8.307, 13.467], ["Si", 6.539, 3.511, 13.6], ["Si", 5.624, 0.794, 13.598], ["Si", 3.345, 1.712, 13.608], ["Si", 7.581, 5.877, 13.668], ["Co", 2.521, 3.425, 14.858], ["Co", 6.85, 7.816, 14.873], ["Co", 1.207, 6.76, 14.911], ["Co", 5.449, 5.193, 14.92], ["Co", 8.292, 3.35, 15.016], ["Si", 5.097, 0.63, 16.122], ["Si", 3.295, 5.815, 16.145], ["Si", 7.495, 1.502, 16.181], ["Si", 4.335, 3.457, 16.212], ["Si", 2.34, 8.207, 16.297], ["Si", 0.725, 5.004, 16.393], ["Si", 1.426, 2.379, 16.432], ["Si", 6.741, 4.101, 16.464], ["Si", 5.878, 6.597, 16.563], ["Si", 8.273, 7.402, 16.59], ["Co", 2.522, 4.112, 17.471], ["Co", 5.777, 2.3, 17.496], ["Co", 4.086, 7.523, 17.524], ["Co", 0.755, 0.727, 17.663], ["Co", 7.486, 5.741, 17.91], ["Si", 4.127, 3.215, 18.904], ["Si", 3.297, 5.775, 18.904], ["Si", 1.646, 2.43, 18.958], ["Si", 7.453, 1.55, 18.962], ["Si", 4.95, 0.73, 18.973], ["Si", 2.453, 8.285, 18.985], ["Si", 0.88, 4.872, 18.985], ["Si", 6.589, 3.955, 18.992], ["Si", 5.717, 6.651, 19.038], ["Si", 8.362, 7.49, 19.089], ["Co", 4.94, 4.899, 20.273], ["Co", 8.336, 3.228, 20.28], ["Co", 3.286, 1.574, 20.305], ["Co", 1.651, 6.578, 20.306], ["Co", 6.626, 8.298, 20.322], ["Si", 6.645, 4.077, 21.633], ["Si", 2.452, 8.286, 21.642], ["Si", 7.49, 1.561, 21.649], ["Si", 5.8, 6.586, 21.647], ["Si", 0.768, 4.91, 21.644], ["Si", 1.605, 2.399, 21.647], ["Si", 4.952, 0.725, 21.657], ["Si", 3.301, 5.746, 21.658], ["Si", 8.338, 7.431, 21.651], ["Si", 4.13, 3.233, 21.648], ["Co", 4.126, 7.435, 22.97], ["Co", 2.447, 4.072, 22.971], ["Co", 0.765, 0.714, 22.964], ["Co", 7.488, 5.753, 22.963], ["Co", 5.814, 2.402, 22.97], ["Si", 4.129, 3.233, 24.296], ["Si", 2.446, 8.278, 24.296], ["Si", 0.764, 4.915, 24.294], ["Si", 7.49, 1.554, 24.297], ["Si", 5.81, 6.596, 24.295], ["Si", 4.97, 0.716, 24.294], ["Si", 3.288, 5.755, 24.298], ["Si", 1.606, 2.392, 24.296], ["Si", 8.331, 7.435, 24.295], ["Si", 6.651, 4.077, 24.298]], "upper_crystal": {"fills_the_heights_above_A": 24.971, "vectors_A": [[-3.3618, 1.6809, 0.0], [-1.6809, -3.3618, 0.0], [2.5214, 0.8405, 2.6578]], "atoms_A": [["Co", 1.607, -1.809, 20.32], ["Si", 2.448, -0.128, 21.649], ["Si", 4.129, 3.234, 24.306]]}}, "notes_on_the_results": {"doubts": ["Few or none of the search's random starts led straight to this form, so a lower one may well exist."]}, "run_times": ["r²SCAN relaxation between two leads, in our DFT code (195 atoms): 24 s on one H100.", "r²SCAN transmission in our DFT code (285 atoms): 442 s on one H100.", "PBEsol transmission in our DFT code (285 atoms): 387 s on one H100.", "LAK transmission in our DFT code (285 atoms): 492 s on one H100."]}